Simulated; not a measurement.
{"material": "amorphous SiO₂/largely crystalline HfO₂ with an oxide layer of 75% Tl and 25% Sc", "family": "dipole layers between amorphous silica and largely crystalline hafnia", "design": {"dopant": "Sc", "codopant": "Tl", "share": 75}, "added_cations_1e14_per_cm2": {"Sc": 1.81, "Tl": 5.44}, "method": "Learned potentials made this structure. NEP89 quenched the two films, and PET-MAD relaxed them, and then, with every mass set to 25 u, melted the middle of the stack at 5000 K, held it at 3200 K for 4.5 ps, cooled it to 1400 K in 9 ps and then to 100 K, and relaxed it. r²SCAN at 500 eV (PAW, Γ point, dipole correction) then relaxed it for up to 12 steps, towards 0.12 eV/Å. Atoms tagged 0 stayed where the potentials put them, and those tagged 2 moved as one body. The undoped stacks' and crystalline oxides' values were calculated beforehand in the DFT code, with the same PAW files. A threshold shift is the vacuum step of a blank, which is the same stack with a layer of HfO₂, less this stack's.", "check_against_measurements": "This method missed its check: for six elements, differences between mean shifts were 0.32 V off, where 0.25 was allowed and predicting no change gives 0.44. That supports a large change's direction, and not its size. The other quantities are unchecked. Measured with Sc alone, in other stacks: −0.05 V for a whole film of its oxide, with fixed charge taken out (Adachi et al., ECS Transactions 11(4), 157, 2007). No measured shift was compared for Tl.", "limits": "There is no silicon channel, gate metal or fixed charge, and the layer was put at the interface by hand. The potentials have no explicit long-range electrostatics. PET-MAD's energies favour large dipoles more than r²SCAN's do, so it probably exaggerates differences between layers. The slab's free faces can set its gap. The melt's height is fixed by an assumed volume for each oxide, which the added thickness mostly repeats.", "note": "This is one small glass. Its step scatters from glass to glass by 0.6 to 1.2 V, depending on the layer, so only the mean of many is a prediction. A state's shares are as the DFT code divides it among the atoms, and another division would give other shares.", "zero_of_the_shifts": "The blank only adds HfO₂ to HfO₂, which should shift nothing, yet its vacuum step lies 0.26 ± 0.05 V from that of the stack with no layer, for an unknown cause. So the zero of these shifts is unsure by about that much, and those from the blank were mostly more negative than the measured ones.", "threshold_shift_of_all_cells_V": {"mean": -1.043, "standard_error": 0.072, "cells": 125, "mean_from_the_stack_with_no_layer": -0.776}, "r2SCAN": {"vacuum_step_hafnia_less_silica_eV": -0.149, "slab_gap_eV": 3.433, "highest_filled_state_shares": {"O": 0.64, "Si": 0.01, "Hf": 0.04, "Sc": 0.0, "Tl": 0.3}, "lowest_empty_state_shares": {"O": 0.36, "Si": 0.02, "Hf": 0.04, "Sc": 0.29, "Tl": 0.29}, "threshold_shift_V": -1.127, "largest_force_left_eV_per_angstrom": 0.163, "dopants": {"Sc": {"effective_coordination_number": 4.58, "oxygen_bond_angstrom": 2.065, "share_of_its_oxygens_on_Si": 0.55, "share_of_its_oxygens_on_Hf": 0.64}, "Tl": {"effective_coordination_number": 4.39, "oxygen_bond_angstrom": 2.708, "share_of_its_oxygens_on_Si": 0.62, "share_of_its_oxygens_on_Hf": 0.45}}, "Si_O_Si_bridges": 43, "oxygens_on_one_Si": 10, "O_O_bonds": 0}, "structure_from_the_learned_potentials": {"cell_angstrom": [10.5, 10.5, 29.0], "elements": "O O O O O O Si O Si Si Si O O O O O Si Si Si O O O O O O Si Si Si O O O Si O O O O Si O O O O Si O O O O Si Si O O Si Si O O Si O O O O O Si Si Si Si O O O Si O O O Si O O Hf O O Hf Hf Hf O O O Hf O O O O Hf O O O Hf O O Hf O O O O Hf O Hf O O Hf O O O O O O Hf Hf Hf O Hf Hf O O O Hf Hf O Hf O O O Hf O Hf O O O O O O O O Hf Hf O O Hf O O Sc O Tl O Tl Tl Tl Sc O Tl O Tl", "tags": "01000110010010111010110110011101111010000110111101110000110000011010101022221112112112212212212122211122122221112211111112221112121121212122221111111111111111", "positions_angstrom": [[2.609, 7.785, 8.31], [7.686, 4.6, 11.466], [5.663, 5.964, 8.527], [4.306, 8.141, 6.361], [8.296, 1.01, 6.198], [7.647, 6.936, 12.598], [0.235, 2.493, 11.69], [8.242, 5.737, 7.522], [5.286, 4.387, 8.46], [1.387, 2.513, 15.422], [10.488, 8.053, 6.476], [6.395, 3.799, 7.451], [2.58, 3.656, 9.96], [2.153, 3.563, 5.742], [3.859, 2.591, 12.015], [1.267, 9.637, 9.466], [1.883, 4.703, 13.309], [8.825, 5.439, 6.035], [1.279, 8.067, 9.16], [3.838, 4.085, 7.798], [4.193, 1.451, 9.613], [3.481, 5.133, 13.178], [0.274, 1.742, 6.031], [9.841, 1.9, 12.876], [5.279, 7.093, 13.852], [6.728, 1.001, 6.528], [0.624, 3.317, 6.276], [4.335, 6.448, 12.658], [7.559, 6.841, 9.931], [0.478, 0.972, 10.943], [6.477, 1.127, 8.156], [5.394, 0.458, 9.219], [2.197, 2.307, 16.82], [6.045, 10.436, 10.634], [6.019, 1.254, 13.061], [6.797, 8.0, 7.546], [1.239, 3.184, 9.196], [1.538, 8.068, 5.958], [9.853, 0.628, 8.226], [2.889, 5.972, 6.286], [6.051, 10.086, 6.104], [1.546, 7.498, 12.151], [1.629, 1.661, 8.754], [4.785, 4.361, 5.382], [4.122, 10.205, 12.642], [10.483, 3.287, 10.255], [5.7, 10.392, 12.251], [0.612, 0.574, 9.337], [9.567, 6.902, 5.738], [1.112, 6.127, 12.997], [6.756, 7.809, 13.67], [7.06, 6.015, 11.344], [9.976, 4.324, 5.706], [4.895, 9.647, 8.426], [7.15, 6.618, 8.339], [6.222, 2.207, 5.544], [3.187, 7.494, 12.188], [1.117, 7.271, 10.555], [7.487, 4.775, 5.272], [0.604, 3.731, 7.83], [3.409, 4.463, 6.264], [5.507, 8.925, 7.108], [6.265, 3.812, 5.831], [3.923, 2.841, 10.451], [5.409, 6.141, 11.478], [0.049, 7.833, 8.127], [1.31, 3.543, 12.34], [2.859, 7.511, 6.726], [10.413, 2.066, 15.895], [9.984, 9.557, 6.126], [6.612, 9.186, 12.806], [9.77, 0.587, 6.619], [8.887, 3.73, 21.714], [1.894, 8.981, 21.72], [7.137, 10.395, 22.199], [3.637, 1.335, 23.728], [0.131, 2.532, 19.055], [3.76, 1.109, 17.604], [1.886, 3.594, 19.589], [5.389, 2.482, 23.302], [0.212, 4.932, 20.105], [10.126, 9.744, 15.085], [3.642, 9.026, 23.679], [4.018, 1.39, 13.671], [4.983, 10.034, 17.857], [1.89, 6.259, 21.911], [7.14, 6.586, 23.723], [3.576, 7.73, 20.033], [7.139, 5.145, 22.198], [1.89, 3.732, 21.716], [1.902, 1.431, 14.222], [5.392, 3.728, 21.715], [3.638, 10.394, 22.202], [5.209, 4.885, 18.124], [8.889, 8.979, 21.717], [7.089, 6.036, 18.091], [0.14, 6.586, 23.725], [5.388, 1.008, 21.913], [7.139, 1.336, 23.724], [7.556, 8.096, 15.018], [0.315, 6.236, 18.264], [1.963, 4.994, 18.134], [8.888, 2.483, 23.299], [3.64, 3.777, 23.673], [4.28, 1.019, 15.589], [1.891, 7.73, 23.303], [1.889, 1.009, 21.912], [0.138, 1.337, 23.726], [3.641, 6.584, 23.724], [7.351, 2.51, 19.422], [8.2, 7.798, 18.143], [3.582, 4.888, 20.138], [0.139, 10.396, 22.201], [3.639, 5.145, 22.197], [9.012, 9.125, 19.545], [5.5, 7.349, 18.449], [5.485, 3.354, 19.415], [3.7, 6.28, 18.696], [7.154, 5.005, 19.978], [1.956, 10.353, 17.923], [1.658, 4.039, 14.801], [5.39, 7.731, 23.299], [1.889, 2.482, 23.301], [0.138, 9.027, 23.677], [5.236, 9.056, 19.556], [3.588, 10.222, 20.092], [9.064, 5.063, 18.12], [8.889, 1.006, 21.911], [1.924, 9.005, 19.544], [5.387, 8.98, 21.714], [9.046, 8.596, 16.285], [7.129, 9.822, 20.016], [5.39, 6.257, 21.909], [10.308, 7.11, 16.484], [7.137, 9.028, 23.674], [3.505, 2.411, 19.321], [7.139, 3.779, 23.675], [5.401, 2.306, 17.676], [0.136, 3.778, 23.672], [0.139, 5.146, 22.198], [8.89, 7.731, 23.302], [8.89, 6.258, 21.911], [0.189, 10.228, 20.078], [8.912, 3.681, 19.607], [0.099, 7.74, 19.55], [0.884, 8.852, 12.692], [0.331, 0.154, 13.57], [2.144, 7.508, 17.998], [8.77, 8.972, 10.969], [7.072, 5.456, 16.261], [2.242, 8.55, 15.764], [8.954, 4.85, 14.907], [7.673, 2.423, 10.945], [0.323, 1.057, 17.664], [9.381, 10.076, 17.744], [6.829, 0.727, 16.534], [5.206, 3.746, 9.938], [5.258, 4.066, 15.673]]}, "structure_after_r2SCAN": {"cell_angstrom": [10.5, 10.5, 29.0], "elements": "O O O O O O Si O Si Si Si O O O O O Si Si Si O O O O O O Si Si Si O O O Si O O O O Si O O O O Si O O O O Si Si O O Si Si O O Si O O O O O Si Si Si Si O O O Si O O O Si O O Hf O O Hf Hf Hf O O O Hf O O O O Hf O O O Hf O O Hf O O O O Hf O Hf O O Hf O O O O O O Hf Hf Hf O Hf Hf O O O Hf Hf O Hf O O O Hf O Hf O O O O O O O O Hf Hf O O Hf O O Sc O Tl O Tl Tl Tl Sc O Tl O Tl", "tags": "01000110010010111010110110011101111010000110111101110000110000011010101022221112112112212212212122211122122221112211111112221112121121212122221111111111111111", "positions_angstrom": [[2.609, 7.785, 8.31], [7.794, 4.59, 11.44], [5.663, 5.964, 8.527], [4.306, 8.141, 6.361], [8.296, 1.01, 6.198], [7.667, 6.908, 12.588], [0.238, 2.624, 11.635], [8.242, 5.737, 7.522], [5.286, 4.387, 8.46], [1.512, 2.555, 15.317], [10.488, 8.053, 6.476], [6.395, 3.799, 7.451], [2.596, 3.67, 9.912], [2.153, 3.563, 5.742], [3.861, 2.678, 11.963], [1.257, 9.65, 9.469], [1.927, 4.778, 13.244], [8.825, 5.439, 6.035], [1.275, 8.081, 9.149], [3.838, 4.085, 7.798], [4.207, 1.442, 9.608], [3.519, 5.15, 13.073], [0.274, 1.742, 6.031], [9.773, 2.071, 12.762], [5.242, 7.075, 13.775], [6.728, 1.001, 6.528], [0.624, 3.317, 6.276], [4.373, 6.432, 12.535], [7.6, 6.822, 9.911], [0.525, 1.041, 10.957], [6.477, 1.127, 8.156], [5.408, 0.448, 9.211], [2.343, 2.405, 16.732], [6.103, 10.388, 10.573], [6.096, 1.235, 12.921], [6.797, 8.0, 7.546], [1.259, 3.186, 9.171], [1.538, 8.068, 5.958], [9.853, 0.628, 8.226], [2.889, 5.972, 6.286], [6.051, 10.086, 6.104], [1.644, 7.549, 12.069], [1.634, 1.657, 8.744], [4.785, 4.361, 5.382], [4.141, 10.226, 12.521], [10.475, 3.324, 10.181], [5.722, 10.352, 12.174], [0.61, 0.588, 9.343], [9.567, 6.902, 5.738], [1.196, 6.223, 12.961], [6.724, 7.765, 13.635], [7.13, 5.99, 11.31], [9.976, 4.324, 5.706], [4.895, 9.647, 8.426], [7.15, 6.618, 8.339], [6.222, 2.207, 5.544], [3.278, 7.481, 11.983], [1.105, 7.267, 10.522], [7.487, 4.775, 5.272], [0.604, 3.731, 7.83], [3.409, 4.463, 6.264], [5.507, 8.925, 7.108], [6.265, 3.812, 5.831], [3.934, 2.851, 10.406], [5.486, 6.082, 11.417], [0.049, 7.833, 8.127], [1.319, 3.66, 12.248], [2.859, 7.511, 6.726], [10.55, 2.044, 15.732], [9.984, 9.557, 6.126], [6.591, 9.129, 12.752], [9.77, 0.587, 6.619], [9.171, 3.902, 21.069], [2.178, 9.153, 21.076], [7.421, 10.566, 21.555], [3.921, 1.507, 23.083], [0.371, 2.633, 18.708], [3.995, 1.08, 17.442], [2.157, 3.702, 18.93], [5.673, 2.654, 22.657], [0.496, 5.108, 19.444], [9.645, 9.81, 14.275], [3.926, 9.198, 23.034], [4.077, 1.43, 13.552], [5.357, 10.079, 17.291], [2.174, 6.431, 21.267], [7.424, 6.757, 23.079], [3.88, 7.828, 19.395], [7.423, 5.316, 21.553], [2.174, 3.903, 21.072], [1.973, 1.52, 14.065], [5.676, 3.9, 21.07], [3.922, 10.566, 21.558], [5.45, 4.941, 17.475], [9.173, 9.151, 21.073], [7.336, 6.053, 17.394], [0.424, 6.757, 23.081], [5.671, 1.179, 21.269], [7.423, 1.508, 23.079], [7.431, 8.039, 15.022], [0.589, 6.34, 17.618], [2.233, 5.101, 17.481], [9.172, 2.654, 22.654], [3.924, 3.948, 23.028], [4.239, 0.912, 15.386], [2.175, 7.902, 22.659], [2.173, 1.18, 21.268], [0.422, 1.508, 23.081], [3.925, 6.755, 23.079], [7.624, 2.664, 18.818], [8.478, 7.783, 17.658], [3.858, 5.042, 19.498], [0.423, 10.568, 21.557], [3.923, 5.316, 21.553], [9.262, 9.155, 18.962], [5.797, 7.395, 17.8], [5.748, 3.495, 18.868], [3.98, 6.367, 18.037], [7.415, 5.169, 19.319], [2.184, 10.335, 17.37], [1.733, 4.095, 14.718], [5.674, 7.903, 22.655], [2.173, 2.654, 22.657], [0.422, 9.199, 23.032], [5.572, 9.076, 18.933], [3.904, 10.359, 19.379], [9.337, 5.136, 17.433], [9.173, 1.178, 21.266], [2.197, 9.004, 18.937], [5.671, 9.151, 21.07], [9.2, 8.637, 15.782], [7.419, 9.927, 19.394], [5.674, 6.428, 21.264], [10.558, 7.262, 15.872], [7.42, 9.199, 23.029], [3.811, 2.531, 18.998], [7.423, 3.95, 23.031], [5.573, 2.342, 17.218], [0.42, 3.95, 23.028], [0.423, 5.318, 21.554], [9.174, 7.903, 22.658], [9.174, 6.43, 21.267], [0.437, 10.366, 19.407], [9.191, 3.819, 18.982], [0.407, 7.838, 18.948], [1.093, 8.959, 12.564], [0.381, 0.294, 13.278], [2.42, 7.584, 17.38], [8.86, 8.928, 11.196], [7.241, 5.298, 15.597], [2.826, 8.87, 15.246], [9.156, 4.708, 14.337], [7.695, 2.386, 10.905], [0.537, 1.019, 17.487], [9.595, 10.094, 17.162], [7.109, 0.88, 16.019], [5.234, 3.734, 9.921], [5.458, 3.919, 15.168]]}, "run_times": ["melt and quench of 2 cells with the learned potential PET-MAD, 64 runs (158 atoms): 2,250 to 5,019 s each on 4 vCPUs (AMD EPYC, Intel Xeon).", "r²SCAN relaxation, 125 runs (158 atoms): 89 to 966 s each on 16 vCPUs (AMD EPYC, Intel Xeon).", "HSE06 single point, 4 runs (158 atoms): 521 to 695 s each on 16 vCPUs (AMD EPYC, Intel Xeon)."]}